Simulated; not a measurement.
{"formula": "CdZnSe2", "space_group": "Pmn2_1", "property": "point defect", "of": {"defect": "Se on Zn's site"}, "method": {"name": "DD-RSH-CAM supercell at one k-point, with the atoms held where r²SCAN+rVV10 left them after a search in PBEsol, and corrected for its size", "program": "VASP 6.6.1, with our DFT code for the band gap and the permittivities, and pydefect 0.10.1 for the correction", "known_error": "This sort of defect wasn't checked systematically, but donors' levels deeper than 0.1 eV were 0.4 eV from measured ones on average, and anion vacancies' 0.2 eV."}, "notes": ["Charges from +4 to −2 were calculated, in a supercell of 48 atoms whose images lie 9.9 Å apart. There, at one mean-value k-point, away from Γ, VASP relaxed 29 defect structures with PBEsol, and then, with r²SCAN+rVV10, the best at each charge that the defect held. A relaxation stops, often at its first step in the second functional, once it is predicted to gain under 4 meV more in the first or 8 meV in the second, and that gain is counted. One that runs out of steps may have up to 50 meV left. The size correction (after Kumagai and Oba) uses a static permittivity of 9.4 to 9.8 by axis.", "Only the nearest neighbours are listed, so longer bonds may be left out.", "The remaining notes are on the crystal's structure and ground state.", "The gap in r²SCAN+rVV10 is typically 20 to 30% too narrow, by our tests."], "caution": "Some of these results are doubtful; see the notes after them.", "values": {"host_band_gap_eV": 2.41, "stable_charges": [2, 1, 0, -2], "transition_levels": [{"charges": "+2/+1", "above_valence_band_eV": 0.14, "below_conduction_band_eV": 2.27}, {"charges": "+1/0", "above_valence_band_eV": 0.56, "below_conduction_band_eV": 1.85}, {"charges": "0/-2", "above_valence_band_eV": 1.95, "below_conduction_band_eV": 0.46}]}, "structure": {"cell": {"a": 4.119, "b": 7.26, "c": 6.751}, "sites": [["Cd", "2a", 0, 0.0935, 0], ["Zn", "2a", 0, 0.4228, 0.4973], ["Se", "2a", 0, 0.1042, 0.6106], ["Se", "2a", 0, 0.4351, 0.1325]], "relaxed_in": "r²SCAN+rVV10", "starting_structure": "a calculated one from the Alexandria database"}, "ground_state": {"method": "r²SCAN+rVV10", "program": "our DFT code", "energy_above_hull_meV_per_atom": 17, "magnetic_order": "none"}, "notes_on_the_results": {"notes": ["VASP then ran DD-RSH-CAM on five of the defect's structures and on the perfect cell, with the atoms held. Those are the states that were stable in r²SCAN or might become so, and the hybrid hasn't tested any other charge. The valence-band top is the perfect cell's highest level, moved by r²SCAN's step from its k-point to the true top, and the gap of 2.4 eV is DD-RSH-CAM's by our DFT code. DD-RSH-CAM's share of exact exchange falls from 100% at short range to 16% at long range, which is the inverse of the crystal's electronic permittivity, and is half way between at 0.4 Å.", "As the Fermi level rises through the gap, the defect's charge goes from +2 to +1, then 0, then −2. (+2/+1) lies 0.14 eV above the valence-band top and 2.27 eV below the conduction-band bottom. (+1/0) lies 0.56 eV above the valence-band top and 1.85 eV below the conduction-band bottom. (0/−2) lies 1.95 eV above the valence-band top and 0.46 eV below the conduction-band bottom. It takes more than one electron at once (negative U), and there the charge −1 lies 0.17 eV higher.", "Counting from the valence-band top, the study from r²SCAN+rVV10's energies, in HSE06's gap of 1.8 eV, has (+1/0) at 0.31 eV; (0/−2) at 1.36 eV. That puts (+1/0) 1.54 eV and (0/−2) 0.49 eV below HSE06's conduction-band bottom.", "At a charge of +2, it has 4 Se at 2.42 to 2.65 Å, where Zn had 4 Se at 2.44 to 2.48 Å. At a charge of +1, with one unpaired electron and 80% of the atoms' spin on two Se, it has 3 Se at 2.47 to 2.59 Å, where Zn had 4 Se at 2.44 to 2.48 Å (of which 1 Se is now 3.08 Å away), and lies 0.5 Å off the site. At a charge of 0, it has 3 Se at 2.50 to 2.59 Å, where Zn had 4 Se at 2.44 to 2.48 Å (of which 1 Se is now 3.42 Å away), and lies 0.9 Å off the site. At a charge of −2, it has 1 Zn at 2.46 Å, 2 Se at 2.55 to 2.83 Å and 1 Cd at 2.75 Å, where Zn had 4 Se at 2.44 to 2.48 Å (of which 2 Se are now 3.47 to 3.58 Å away), and lies 1.8 Å off the site, and one Se atom has moved 1.4 Å away from the defect's site.", "At a charge of −1, DD-RSH-CAM leaves a force of 1.0 eV/Å, net of any in the perfect cell, on an atom of a localised state that misses being stable by 0.17 eV, so that state might gain up to some tenths of an eV by relaxing.", "That near the valence-band top, and at so high a charge, (+2/+1) may not lie in the gap at all, given the error of the correction for the cell's size.", "The remaining notes are on the crystal's structure and ground state.", "Another structure of this formula, one built by analogy in space group I-42d, lies 13 meV per atom below the crystal."]}, "run_times": {"this_property": ["Our DFT code, r²SCAN DFPT permittivity and Born charges with their ground state (8 atoms, 128 k-points, further k-points of its own for the field's response): 1.7 min on 16 vCPUs (AMD EPYC).", "Our DFT code, RPA@r²SCAN dielectric matrix at one q-point with its ground state (8 atoms, 2 k-points, 842 empty bands, 150 eV screening cutoff): 16 s on 16 vCPUs (AMD EPYC).", "Our DFT code, DD-RSH-CAM single point (8 atoms, 108 k-points): 2.4 min on 16 vCPUs (AMD EPYC).", "Our DFT code, r²SCAN single point, 2 runs (8 atoms): 6 s (54 k-points) and 13 s (180 k-points) on 4 vCPUs (AMD EPYC).", "Our DFT code, r²SCAN single point with band energies, 3 runs (8 atoms): from 7 s (54 k-points, bands at 4 k-points) to 16 s (108 k-points, bands at 4 k-points) on 4 vCPUs (AMD EPYC), summing to 36 s.", "Our DFT code, HSE06 single point (8 atoms, 108 k-points): 83 s on 16 vCPUs (AMD EPYC).", "Our DFT code, r²SCAN DFPT Γ-point phonons, permittivity and Born charges with their ground state (8 atoms, 128 k-points, further k-points of its own for the field's response): 2.5 min on 16 vCPUs (AMD EPYC).", "pydefect, finite-size charge corrections, 31 runs: 2 to 3 s each on 4 vCPUs (AMD EPYC), summing to 64 s.", "Its runs, timed or not, include those on the perfect crystal, and the semilocal search for the defect's structures."]}}